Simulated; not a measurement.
{"formula": "Th6Mn23", "space_group": "Fm-3m", "property": "magnetic ground state among collinear orders", "method": {"name": "r²SCAN", "program": "dft", "known_error": "On metals of V to Ni other than oxides and halides in our tests, it told rightly whether a magnet has a net moment or is an antiferromagnet in 82 of 96, made strong magnets' net moments 14% too large on average, and gave moments to 13 of 22 that have no magnetic order. Its competing phases and elements may have used any of our builds. Put on one zero, their energies agreed within 0.13 meV per atom in nine of ten, but about one magnetic run in fifty ended in another state."}, "notes": ["The moments are spins alone, and a site's is that within a sphere whose radius is about 0.4 of its atom's shortest bond.", "A label such as Mn1 counts that element's sites, in the structure's order.", "The values with spin–orbit coupling rest on a further run, with no atom moved and the spins started along c. All the others leave it out.", "The polarisation is averaged over about 0.1 eV.", "Moments that are too large can reverse the polarisation's sign, as they do in iron.", "In our tests r²SCAN made most magnetic metals' net moments too large, a few by over half. A weak moment can be several times too large, and even a large one may not be real.", "r²SCAN's large moments on Mn made several metals' volumes over 5% too large in our tests."], "caution": "Some of these results are doubtful; see the notes after them.", "values": {"magnetic_order": "ferrimagnetic", "kind_of_order_is_decided_in_this_method": true, "net_moment_μB_per_formula_unit": 29.62, "magnetisation_T": 0.65, "site_moments_μB": {"Th": -0.17, "Mn1": -3.74, "Mn2": -3.7, "Mn3": 3.82, "Mn4": 3.32}, "spin_polarisation_at_fermi_level_percent": 2, "with_spin_orbit": {"sizes_of_spin_moments_μB": {"Th": 0.17, "Mn": {"from": 3.31, "to": 3.81}}, "net_spin_moment_μB_per_formula_unit": 29.41}, "without_it_on_the_same_k_points": {"sizes_of_spin_moments_μB": {"Th": 0.17, "Mn": {"from": 3.32, "to": 3.82}}, "net_spin_moment_μB_per_formula_unit": 29.45}, "list_of_orders": [{"order": "the ground state's order (spins opposed in all of the Mn2–Mn4 pairs at 2.64 Å, all of the Mn1–Mn3 pairs at 2.68 Å and none of the Mn3–Mn4 pairs at 2.80 Å)", "energy_meV_per_magnetic_atom": -274}, {"order": "spins opposed in all of the Mn2–Mn4 pairs at 2.64 Å, none of the Mn1–Mn3 pairs at 2.68 Å and none of the Mn3–Mn4 pairs at 2.80 Å", "energy_meV_per_magnetic_atom": -222}, {"order": "spins opposed in all of the Mn2–Mn4 pairs at 2.64 Å, all of the Mn1–Mn3 pairs at 2.68 Å and all of the Mn3–Mn4 pairs at 2.80 Å", "energy_meV_per_magnetic_atom": -203}, {"order": "parallel spins", "energy_meV_per_magnetic_atom": 0}]}, "structure": {"cell": {"a": 12.859}, "sites": [["Th", "24e", 0.3, 0, 0], ["Mn", "4a", 0, 0, 0], ["Mn", "24d", 0, 0.25, 0.25], ["Mn", "32f", 0.1202, 0.1202, 0.1202], ["Mn", "32f", 0.3226, 0.3226, 0.3226]], "relaxed_in": "r²SCAN", "starting_structure": "a measured one from the Crystallography Open Database"}, "measured": ["Measurements find no magnetic order (a Pauli paramagnet; quoted by Hardman-Rhyne et al., Physical Review B, 1984)."], "ground_state": {"method": "r²SCAN", "program": "dft", "energy_above_hull_meV_per_atom": 0}, "notes_on_the_results": {"notes": ["By their coarse meshes of k-points, the list's energies can be several meV off.", "Its volume ends 8% larger than in the measured structure from which it began, which is beyond the usual error.", "Spins are opposed in all of the Mn2–Mn4 pairs at 2.64 Å and in none of the Mn4–Mn4 pairs at 2.64 Å.", "This is the lowest state found from 90 collinear starts. The list's distances and energies, per Mn, are from rougher runs with fewer k-points, on one structure close to the final one. With the two compared states relaxed and with the full k-points, this state lies 238 meV per Mn below parallel spins. The list leaves out further states, from −184 up."]}}